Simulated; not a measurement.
{"formula": "YSc6Zr", "space_group": "P-6m2", "property": "magnetic ground state among collinear orders", "method": {"name": "r²SCAN", "program": "dft", "known_error": "On metals with no moment on V to Ni or in an f shell in our tests, it told rightly whether a magnet has a net moment or is an antiferromagnet in 4 of 7, gave moments to 7 of 18 that have no magnetic order, and made weak magnets' moments several times too large. Its competing phases and elements may have used any of our builds. Put on one zero, their energies agreed within 0.13 meV per atom in nine of ten, but about one magnetic run in fifty ended in another state."}, "notes": ["The moments are spins alone, and a site's is that within a sphere whose radius is about 0.4 of its atom's shortest bond.", "A label such as Sc1 counts that element's sites, in the structure's order.", "r²SCAN can give a metal moments that are too large, or that the real one lacks, and can choose the wrong order."], "caution": "Some of these results are doubtful; see the notes after them.", "values": {"magnetic_order": "ferromagnetic", "kind_of_order_is_decided_in_this_method": true, "net_moment_μB_per_formula_unit": 4.43, "magnetisation_T": 0.25, "site_moments_μB": {"Y": 0.27, "Sc1": 0.34, "Sc2": 0.32, "Zr": 0.59}, "spin_polarisation_at_fermi_level_percent": -26, "list_of_orders": [{"order": "parallel spins", "energy_meV_per_magnetic_atom": 0}, {"order": "no moments", "energy_meV_per_magnetic_atom": 25}]}, "structure": {"cell": {"a": 6.666, "c": 5.319}, "sites": [["Y", "1a", 0, 0, 0], ["Sc", "3j", 0.4988, 0.5012, 0], ["Sc", "3k", 0.8296, 0.1704, 0.5], ["Zr", "1d", "1/3", "2/3", 0.5]], "relaxed_in": "r²SCAN", "starting_structure": "a calculated one from the Alexandria database"}, "ground_state": {"method": "r²SCAN", "program": "dft", "energy_above_hull_meV_per_atom": 41}, "notes_on_the_results": {"notes": ["By their coarse meshes of k-points, the list's energies can be several meV off.", "The polarisation is averaged over about 0.1 eV, and is negative since it favours the minority spin.", "This is the lowest state found from ten collinear starts. The list's distances and energies, per Sc or Zr atom, are from rougher runs with fewer k-points, on the structure relaxed from parallel spins. With the two compared states relaxed and with the full k-points, the best other state lies 22 meV per Sc or Zr atom higher."]}}